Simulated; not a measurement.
{"formula": "C4H5O3F3", "space_group": "C2", "property": "relaxed structure and formation energy", "method": {"name": "r²SCAN+rVV10", "program": "dft", "known_error": "On molecular and organic crystals with hydrogen in our tests, none with a Hubbard U, it put 14 formation energies 0.1 eV per atom below their measured enthalpies, and made volumes 5% too small, on average. Its competing phases and elements may have used any of our builds. Put on one zero, their energies agreed within 0.13 meV per atom in nine of ten, but about one magnetic run in fifty ended in another state."}, "notes": ["The hull is built from a list of measured and predicted phases of these elements, in the same method. Most of those were relaxed by a learned potential and then loosely by DFT, which in a few left the potential's cell as it was.", "The formation energy leaves out zero-point energy, which matters with so much hydrogen.", "The cohesive energy is relative to free atoms, and not to free molecules.", "An organic compound can lie far above the hull and still keep, since its bonds change only over high barriers.", "A label such as C1 counts that element's sites, in the structure's order.", "The formation energy is relative to graphite, H₂ molecules, O₂ molecules and F₂ molecules.", "Another structure of this formula may hold other molecules, as an isomer does, and then isn't a form of the same compound.", "In a crystal of molecules, the gap in r²SCAN+rVV10 was typically 35 to 45% narrower than by G₀W₀ in our tests."], "values": {"formation_energy_eV_per_atom": -0.993, "energy_above_hull_meV_per_atom": 190, "cohesive_energy_eV_per_atom": 4.57, "band_gap_eV": 5.6, "gap_is_direct": false, "least_direct_gap_eV": 5.66, "density_g_per_cm3": 1.85, "volume_Å3_per_atom": 9.48, "magnetic_order": "none", "dimensions_of_bonding": 0, "is_polar": true, "nearest_neighbours_Å": {"H–O": 0.98, "C–H": 1.09, "C–O": 1.22, "C–F": 1.34}, "neighbours": {"C1": "3 H at 1.09 Å and 1 C at 1.52 Å", "C2": "2 O at 1.22 and 1.30 Å (126° apart) and 1 C at 1.54 Å", "C3": "1 O at 1.41 Å and 3 C (1 at 1.52 and 2 at 1.54 Å)", "C4": "3 F (2 at 1.34 and 1 at 1.35 Å) and 1 C at 1.54 Å", "H1, H2 and H3": "1 C at 1.09 Å", "H4": "1 O at 1.01 Å, facing 1 O at 1.62 Å (O–H···O 170°)", "H5": "1 O at 0.98 Å, facing 1 O at 1.81 Å (O–H···O 152°)", "O1 and O2": "1 H at 0.98 to 1.01 Å and 1 C at 1.30 to 1.41 Å", "O3": "1 C at 1.22 Å", "F1, F2 and F3": "1 C at 1.34 to 1.35 Å"}, "lowest_mixture_of_other_formulas": [{"formula": "(H3O)(HF)3F", "space_group": "P-1", "share_of_atoms": 0.367, "formation_energy_eV_per_atom": -1.541, "structure_is_from": "the Materials Project"}, {"formula": "(H3O)(HF)F", "space_group": "P2_1/c", "share_of_atoms": 0.233, "formation_energy_eV_per_atom": -1.46, "structure_is_from": "the Materials Project"}, {"formula": "CO2", "space_group": "Pa-3", "share_of_atoms": 0.2, "formation_energy_eV_per_atom": -1.384, "structure_is_from": "the Materials Project"}, {"formula": "C", "share_of_atoms": 0.2}], "energy_above_that_mixture_meV_per_atom": 190}, "measured": ["Measured at 100 K: a = 10.726 Å, b = 5.892 Å, c = 10.546 Å and β = 113.55° (Journal of the American Chemical Society, 2007; COD 4109971). The relaxed volume is 7.0% smaller. In the measured cell, the relaxed fractional coordinates put every atom but H within 0.13 Å of its measured place, and every H within 0.28 Å. A measured place of H is often rough, above all where it was found with X-rays, which hardly see H and put it too near the atom that it is bonded to.", "Measured: volume 10.18 Å³/atom (100 K, diffraction)."], "structure": {"cell": {"a": 10.397, "b": 5.823, "c": 10.226, "beta": 113.33}, "sites": [["C", "4c", 0.0574, 0, 0.2706], ["C", "4c", 0.1682, 0.7464, 0.142], ["C", "4c", 0.1726, 0.9784, 0.2156], ["C", "4c", 0.1824, 0.5027, 0.6609], ["H", "4c", 0.0436, 0.9785, 0.8181], ["H", "4c", 0.0628, 0.169, 0.3177], ["H", "4c", 0.069, 0.8689, 0.3502], ["H", "4c", 0.1581, 0.4212, 0.1701], ["H", "4c", 0.2195, 0.1325, 0.0667], ["O", "4c", 0.157, 0.5725, 0.2171], ["O", "4c", 0.1596, 0.1583, 0.119], ["O", "4c", 0.1761, 0.7358, 0.0265], ["F", "4c", 0.0808, 0.4935, 0.7112], ["F", "4c", 0.1568, 0.339, 0.5621], ["F", "4c", 0.1705, 0.7067, 0.5959]], "relaxed_in": "r²SCAN+rVV10", "before_relaxation": {"source": "a measured one from the Crystallography Open Database", "space_group": "C2", "cell": {"a": 10.726, "b": 5.892, "c": 10.546, "beta": 113.55}, "sites": [["C", "4c", 0.0624, 0, 0.266], ["C", "4c", 0.1743, 0.7512, 0.144], ["C", "4c", 0.1782, 0.9789, 0.2175], ["C", "4c", 0.1841, 0.501, 0.6609], ["H", "4c", 0.0249, 0.9846, 0.8134], ["H", "4c", 0.0669, 0.1486, 0.3093], ["H", "4c", 0.0708, 0.8801, 0.3334], ["H", "4c", 0.153, 0.4679, 0.17], ["H", "4c", 0.204, 0.1199, 0.068], ["O", "4c", 0.1583, 0.5787, 0.2137], ["O", "4c", 0.1685, 0.1592, 0.1259], ["O", "4c", 0.1876, 0.7432, 0.0359], ["F", "4c", 0.0819, 0.4873, 0.7031], ["F", "4c", 0.1628, 0.3418, 0.5645], ["F", "4c", 0.1715, 0.7022, 0.5978]]}}, "notes_on_the_results": {"notes": ["DFT reaches this structure both by itself and after a learned potential has taken the relaxation's first steps. No distortion of lower symmetry was looked for, except any that an order of spins or orbitals brings, so the crystal may be unstable against one.", "Its volume ends 7% smaller than in the measured structure from which it began. The calculation leaves out thermal and zero-point expansion.", "The strongest bonds, judged by their lengths, form separate C₄H₅O₃F₃ groups, and the shortest contact between those is H–O at 1.62 Å. Between atoms other than H it is O–O at 2.62 Å.", "Another structure of this formula, a measured one (COD 4109972) in space group P-1, lies 2 meV per atom below the crystal, which counts as a tie, and has nearly the same volume.", "No moments survive from a start with parallel spins.", "The band gap is indirect, from a point near k = (0, 0.6, 0) to a point near k = (0.37, 0, 0.27). The least direct gap lies at the zone-boundary point k = (1, 0, 0). Here k is in the reciprocal axes of the conventional cell."]}, "run_times": {"relaxation_and_ground_state": ["The learned potential PET-MAD, first guess at the structure, which DFT may not use (30 atoms): 19 s on 4 vCPUs (AMD EPYC).", "r²SCAN+rVV10 single point, 2 runs (30 atoms, 32 k-points, spin-polarised): 17 to 18 s each on 16 vCPUs (Intel Xeon).", "r²SCAN+rVV10 relaxation, 4 runs (30 atoms): from 15 s (160 k-points, 2 steps) to 30 s (24 k-points, 7 steps) on 16 vCPUs, summing to 97 s.", "r²SCAN+rVV10 single point with band energies, 2 runs (30 atoms, 32 k-points): 11 s (bands at 78 k-points) and 11 s (bands at 26 k-points) on 16 vCPUs.", "Together these used 42 vCPU-minutes."]}}